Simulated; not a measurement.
{"formula": "Ba2ThS6", "space_group": "P4_2/nmc", "property": "refractive index and optical absorption", "method": {"name": "r²SCAN+rVV10 by independent particles, moved to HSE06's gap, without excitons, local fields, phonons or spin–orbit coupling", "program": "dft", "known_error": "In our tests on 54 crystals with direct gaps over 1.2 eV, it missed the refractive index measured below the gap by 3% on average, while Abbe numbers were about a quarter too high, and absorption near the edge was often only half the measured."}, "notes": ["Local fields, which are strong in a molecule or a molecular ion, would lower the index most along its bonds, and can halve the birefringence.", "The onsets share the error of HSE06's gap. In our tests on 150 semiconductors to which it gave 1 to 4 eV, HSE06 missed the measured gap by 0.3 eV on average, and was up to about 1 eV too narrow in ionic ones.", "Coordinates of k are in the reciprocal axes of the conventional cell.", "The remaining notes are on the crystal's structure and ground state.", "The gap in r²SCAN+rVV10 is typically 20 to 30% too narrow, by our tests."], "values": {"refractive_index_at_long_wavelengths": 2.32, "electronic_permittivity": 5.39, "refractive_index_at_589_nm": 2.44, "refractive_index_at_589_nm_by_polarisation": {"across c": 2.48, "along c": 2.36}, "birefringence_at_long_wavelengths": 0.1, "birefringence_at_589_nm": 0.121, "abbe_number": null, "onset_of_direct_absorption_at_1_per_μm_eV": 2.66, "onset_above_band_gap_eV": 0.37, "onset_of_direct_absorption_at_10_per_μm_eV": 3.89, "direct_absorption_at_589_nm_per_μm": 0, "efficiency_of_an_ideal_solar_cell_0.5_μm_thick_by_direct_absorption_percent": 6.7}, "structure": {"origin_choice": 2, "cell": {"a": 5.499, "c": 16.002}, "sites": [["Ba", "4c", 0.75, 0.25, 0.1132], ["Th", "2a", 0.75, 0.25, 0.75], ["S", "4d", 0.25, 0.25, 0.2233], ["S", "8g", 0.25, 0.5599, 0.4185]], "relaxed_in": "r²SCAN+rVV10", "starting_structure": "a measured one from the Crystallography Open Database"}, "ground_state": {"method": "r²SCAN+rVV10", "program": "dft", "energy_above_hull_meV_per_atom": 0, "magnetic_order": "none"}, "notes_on_the_results": {"notes": ["Every transition is moved up by 0.78 eV, which makes the least direct gap 2.34 eV, as in HSE06. The band gap in HSE06 is 2.28 eV, and without phonons nothing is absorbed between the two.", "The transition across r²SCAN+rVV10's least direct gap, at a point near k = (0.48, 0, 0.42), is forbidden or nearly so: its Kane energy 2|p|²/m is under 0.01 eV. The first transition at that point whose mean Kane energy is 1 eV or more lies 2.06 eV higher.", "Direct absorption that is under 1 per μm, but can still matter in a thick piece, begins at the least direct gap of 2.34 eV.", "Some polarisation reaches 1 per μm at 2.64 eV, and at 2.96 eV all of them do, a spread of 0.32 eV. By axis, it is first reached at 2.64 eV across c and 2.96 eV along c. In between, the strongest absorption falls back to 1.2 per μm, at 2.92 eV.", "Up to 9 eV, the mean ε₂, smoothed, has peaks of 7.4 at 5.6 eV and 8.3 at 7.4 eV.", "The mean index rises by 0.1119 from 656 to 486 nm, for an Abbe number of 12.8, which doesn't count, since the crystal absorbs at or near those wavelengths.", "Sunlight (AM1.5G) offers 9.2 mA/cm² above the band gap of 2.28 eV, of which a film 500 nm thick on a mirror, with no reflection at its front, absorbs 3.7 by direct transitions. With only the radiative loss of a perfect absorber with that gap, a film's efficiency would be 6.7%."]}, "run_times": {"this_property": ["HSE06 single point with band energies (18 atoms, 18 k-points, bands at 5 k-points): 36 s on 16 vCPUs (AMD EPYC).", "r²SCAN+rVV10 single point with independent-particle optics, 2 runs (18 atoms, 32 k-points): 48 s (1 k-point for the optics, 77 empty bands) and 11 min (131 empty bands) on 4 vCPUs (AMD EPYC).", "Together these used 58 vCPU-minutes."]}}